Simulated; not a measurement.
{"formula": "V2MnRu3", "space_group": "P4/mmm", "property": "magnetic moments under pressure", "method": {"name": "r²SCAN, from cells of slightly less and more volume with the shape and atoms relaxed, at 0 K", "program": "dft", "known_error": "In our tests of r²SCAN on three strongly magnetic metals, the net moment's fall with pressure was within 12% of the measured one in two of them, but three times too small in YFe₂, and in 29 crystals whose d ln m/d ln V was 1 or more, another meta-GGA found no magnetic order in half, and typically differed by a factor of two in the rest."}, "notes": ["The remaining notes are on the crystal's structure and ground state.", "r²SCAN can give a metal moments that are too large, or that the real one lacks, and can choose the wrong order."], "values": {"log_moment_slope_with_log_volume": 0.45, "hydrostatic_bulk_modulus_GPa": 219}, "structure": {"cell": {"a": 2.994, "c": 9.12}, "sites": [["V", "2g", 0, 0, 0.3293], ["Mn", "1a", 0, 0, 0], ["Ru", "1d", 0.5, 0.5, 0.5], ["Ru", "2h", 0.5, 0.5, 0.1847]], "relaxed_in": "r²SCAN", "starting_structure": "a calculated one from the Open Quantum Materials Database"}, "ground_state": {"method": "r²SCAN", "program": "dft", "energy_above_hull_meV_per_atom": 0, "magnetic_order": "antiferromagnetic"}, "notes_on_the_results": {"notes": ["With 2% less and more volume (steps of 0.02 in ln V), and the shape and atoms relaxed, in the same magnetic order, the pressure changes by +4.59 and −4.16 GPa, which is a bulk modulus of 219 GPa. Each 1% of volume changes a by 0.26% and c by 0.48%.", "The integral of the spin density's size, which is 0.81 μB per atom, changes by −0.93% when squeezed and by +0.89% when stretched, so d ln m/d ln V is 0.45.", "The remaining notes are on the crystal's structure and ground state.", "Against the structure on which the magnetic orders were first compared, the lowest one's relaxation shifts atoms by up to 0.05 Å."]}, "run_times": {"this_property": ["r²SCAN relaxation in a fixed cell, 5 runs (12 atoms, 576 k-points, spin-polarised): from 25 s (3 steps) to 57 s (4 steps) on 16 vCPUs (Intel Xeon), summing to 2.9 min."]}}